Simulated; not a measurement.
{"formula": "Ag3HfF7", "space_group": "Cm", "property": "point defect", "of": {"defect": "interstitial H"}, "method": {"name": "HSE06 supercell at one k-point, with the atoms held where r²SCAN left them after a search in PBEsol, and corrected for its size", "program": "VASP 6.6.1, with our DFT code for the band gap and the permittivities, and pydefect 0.10.1 for the correction", "known_error": "Hydrogen's levels were 0.09 eV from measured ones on average in eight semiconductors, though in wide gaps it came out deep where a shallow state is also seen."}, "notes": ["Charges from +1 to −1 were calculated, in a supercell of 55 atoms whose images lie 9.6 Å apart. There, at one mean-value k-point, away from Γ, VASP relaxed twelve defect structures with PBEsol, and then, with r²SCAN, the best at each charge that the defect held. A relaxation stops, often at its first step in the second functional, once it is predicted to gain under 4 meV more in the first or 8 meV in the second, and that gain is counted. One that runs out of steps may have up to 50 meV left. The size correction (after Kumagai and Oba) uses a static permittivity of 7 to 35 by axis.", "Only its likeliest places were calculated, so a lower one may have been missed. Only the nearest neighbours are listed, so longer bonds may be left out.", "The remaining notes are on the crystal's structure and ground state.", "r²SCAN puts Cu's and Ag's filled d levels too high, so such a compound's gap is typically 1 to 2 eV too narrow, and can close."], "caution": "Some of these results are doubtful; see the notes after them.", "values": {"host_band_gap_eV": 3.49, "stable_charges": null, "transition_levels": [{"charges": "+1/-1", "above_valence_band_eV": null, "below_conduction_band_eV": null}]}, "structure": {"cell": {"a": 7.723, "b": 7.587, "c": 6.26, "beta": 119.99}, "sites": [["Ag", "2a", 0, 0, 0], ["Ag", "4b", 0.0086, 0.2142, 0.6043], ["Hf", "2a", 0.5547, 0, 0.1056], ["F", "2a", 0.3402, 0, 0.2049], ["F", "2a", 0.6288, 0, 0.8291], ["F", "2a", 0.8664, 0, 0.2779], ["F", "4b", 0.1432, 0.2883, 0.3343], ["F", "4b", 0.364, 0.1878, 0.8619]], "relaxed_in": "r²SCAN", "starting_structure": "a calculated one from the Alexandria database"}, "ground_state": {"method": "r²SCAN", "program": "our DFT code", "energy_above_hull_meV_per_atom": 14, "magnetic_order": "none"}, "notes_on_the_results": {"notes": ["VASP then ran HSE06 on two of the defect's structures and on the perfect cell, with the atoms held. Those are the states that were stable in r²SCAN or might become so, and the hybrid hasn't tested any other charge. The valence-band top is the perfect cell's highest level, moved by r²SCAN's step from its k-point to the true top, and the gap of 3.5 eV is HSE06's by our DFT code. These values leave out spin–orbit coupling, which narrows the ground state's gap by 0.09 eV.", "As the Fermi level rises through the gap, the defect's charge seems to go from +1 to −1. (+1/−1) isn't settled: at a charge of 0, the search for a trapped electron found only one that has at most a quarter of its orbital on any one atom, and whose depth this method can't give. Such a carrier can still be a small polaron that one atom shares with its neighbours. By r²SCAN or r²SCAN+rVV10, with the self-interaction taken out, most that we examined had over two thirds of their orbital on seven atoms. Whatever that state's energy, the charges +1 and −1 cross 2.65 eV above the valence-band top and 0.84 eV below the conduction-band bottom, so the donor level is at least that deep. The charge of −1 may not be stable at all, since the state at a charge of 0 may lie lower.", "Counting from the valence-band top, the study from r²SCAN's energies, in the same gap, has (+1/−1) unsettled at 2.54 eV.", "At a charge of +1, it has 2 F at 1.07 to 1.25 Å. At a charge of −1, it has 3 Ag at 1.76 to 1.82 Å.", "At a charge of −1 at least one starting structure didn't settle, or rearranged the whole cell, and is left out.", "HSE06 often makes so wide a gap too narrow, by a few tenths of an eV or, in the widest, by over 2 eV, so levels may lie further from one edge or both than is given, and one just inside the true gap may be missed."]}, "run_times": {"this_property": ["Our DFT code, r²SCAN single point (11 atoms, 60 k-points): 12 s on 4 vCPUs (AMD EPYC).", "Our DFT code, HSE06 single point with band energies (11 atoms, 60 k-points, bands at 3 k-points): 76 s on 16 vCPUs (AMD EPYC).", "Our DFT code, r²SCAN single point with band energies (11 atoms, 128 k-points, bands at 4 k-points): 19 s on 4 vCPUs (AMD EPYC).", "Our DFT code, r²SCAN DFPT Γ-point phonons, permittivity and Born charges with their ground state (11 atoms, 100 k-points, further k-points of its own for the field's response): 63 s on 16 vCPUs (AMD EPYC).", "pydefect, finite-size charge corrections, 17 runs: 2 to 3 s each on 4 vCPUs (AMD EPYC), summing to 37 s.", "Its runs, timed or not, include those on the perfect crystal, and the semilocal search for the defect's structures."]}}